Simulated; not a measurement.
{"series": "on Si(100)-(2×1), with one OH and one H on each dimer, and every OH on the same side of the row: MMe₃ binds at O–H and loses Me as CH₄", "what_changes": "the central atom M", "about": "These values are gathered from the members' own records, and the series may have further members that aren't given here. A pair of members is compared in the methods that have both. The methods disagree on it if two put it in opposite orders, each by more than any stated margin, and it's otherwise too close to tell if one is within that margin. Signs are counted likewise. A percentage is null where the mean size is within the margin. Agreement between methods doesn't show that they're right.", "quantities": [{"quantity": "the barrier from the lowest earlier minimum on the surface to the saddle, in eV", "methods_and_checks": ["Plane-wave PAW DFT on slabs in VASP 6.6.1, with no zero-point terms. A learned potential proposed the structures, r²SCAN+rVV10 converged them, and any other method is a single point on those. This sort of step missed our check against measurements. Against 4 measured apparent activation energies, of silanes with silica's OH and of water with Al–CH₃, with zero-point terms added, r²SCAN+rVV10 was off by 0.27 eV on average (31% of their mean size), and too low in 2. On the same structures the error was 0.26 eV (30%) in HSE06-D3(BJ), 0.28 eV (33%) in rev-vdW-DF2, 0.48 eV (56%) in RPBE. Of 5 differences over 0.3 eV between those cases, r²SCAN+rVV10 had the right sign in 3, and was off by 0.45 eV (55%) on average. One reference was measured in supercritical CO₂, and one is our slope through two measured rates. No barrier of a metal precursor, or on a nitride, was checked. As a rough test of energies, one molecule's ligand exchanges in r²SCAN+rVV10 released this share of a whole cycle's measured heat, which includes the film's condensation: 72% for Al₂O₃. These checks, and any counts of repeated searches, are from calculations in our DFT code, another code. On our DFT code's structures for 81 cases, VASP's barriers and energies differed from that code's by a mean 0.016 eV in r²SCAN+rVV10 (1.4% of their mean size), by 0.009 eV or less in HSE06-D3(BJ) and RPBE (under 1%), and by 0.031 eV in rev-vdW-DF2 (3%). In the 38 quickest of 64 cases that were repeated whole, r²SCAN+rVV10's values differed by a median 0.013 eV (1%). But three of those searches ended with another path or site, and had values up to fourfold, or 1.5 eV, apart. RPBE has no dispersion term, so can put a state that dispersion binds, as it does a large adsorbed molecule, far too high. The methods' agreement is therefore also counted without it. A value “on a cluster” is a hybrid's on the slab, corrected to the named method on a cluster that is cut from it, and so isn't independent of that hybrid's."], "members": [{"member": "Al (monomer)", "r²SCAN+rVV10": 0.67, "CCSD(T) on a cluster": 0.82, "HSE06-D3(BJ)": 0.68, "rev-vdW-DF2": 0.63, "RPBE": 0.4, "ωB97M-V on a cluster": 0.82}, {"member": "In", "r²SCAN+rVV10": 0.64, "CCSD(T) on a cluster": 0.8, "HSE06-D3(BJ)": 0.68, "rev-vdW-DF2": 0.58, "RPBE": 0.39, "ωB97M-V on a cluster": 0.79}], "agreement": {"margin": 0.03, "all methods but CCSD(T) on a cluster and RPBE and ωB97M-V on a cluster": {"on_each_member's_sign": {"agree": 2, "disagree": 0}, "on_each_pair's_order": {"agree": 0, "disagree": 0, "too_close_to_tell": 1}}, "all methods": {"on_each_member's_sign": {"agree": 2, "disagree": 0}, "on_each_pair's_order": {"agree": 0, "disagree": 0, "too_close_to_tell": 1}}, "HSE06-D3(BJ) against r²SCAN+rVV10": {"on_each_member's_sign": {"agree": 2, "disagree": 0}, "on_each_pair's_order": {"agree": 0, "disagree": 0, "too_close_to_tell": 1}, "mean_difference": 0.025, "mean_absolute_difference_as_percent_of_the_mean_size": 3.8, "mean_absolute_difference_in_changes_between_members_as_percent_of_their_mean_size": 100.0}, "rev-vdW-DF2 against r²SCAN+rVV10": {"on_each_member's_sign": {"agree": 2, "disagree": 0}, "on_each_pair's_order": {"agree": 0, "disagree": 0, "too_close_to_tell": 1}, "mean_difference": -0.05, "mean_absolute_difference_as_percent_of_the_mean_size": 7.6, "mean_absolute_difference_in_changes_between_members_as_percent_of_their_mean_size": 66.7}, "CCSD(T) on a cluster against r²SCAN+rVV10": {"on_each_member's_sign": {"agree": 2, "disagree": 0}, "on_each_pair's_order": {"agree": 0, "disagree": 0, "too_close_to_tell": 1}, "mean_difference": 0.155, "mean_absolute_difference_as_percent_of_the_mean_size": 23.7, "mean_absolute_difference_in_changes_between_members_as_percent_of_their_mean_size": 33.3}, "RPBE against r²SCAN+rVV10": {"on_each_member's_sign": {"agree": 2, "disagree": 0}, "on_each_pair's_order": {"agree": 0, "disagree": 0, "too_close_to_tell": 1}, "mean_difference": -0.26, "mean_absolute_difference_as_percent_of_the_mean_size": 39.7, "mean_absolute_difference_in_changes_between_members_as_percent_of_their_mean_size": 66.7}, "ωB97M-V on a cluster against r²SCAN+rVV10": {"on_each_member's_sign": {"agree": 2, "disagree": 0}, "on_each_pair's_order": {"agree": 0, "disagree": 0, "too_close_to_tell": 1}, "mean_difference": 0.15, "mean_absolute_difference_as_percent_of_the_mean_size": 22.9, "mean_absolute_difference_in_changes_between_members_as_percent_of_their_mean_size": 0.0}}}, {"quantity": "the largest rise on the whole way from the reactants to the products, any desorption included, in eV", "methods_and_checks": ["Plane-wave PAW DFT on slabs in VASP 6.6.1, with no zero-point terms. A learned potential proposed the structures, r²SCAN+rVV10 converged them, and any other method is a single point on those. This sort of step missed our check against measurements. Against 4 measured apparent activation energies, of silanes with silica's OH and of water with Al–CH₃, with zero-point terms added, r²SCAN+rVV10 was off by 0.27 eV on average (31% of their mean size), and too low in 2. On the same structures the error was 0.26 eV (30%) in HSE06-D3(BJ), 0.28 eV (33%) in rev-vdW-DF2, 0.48 eV (56%) in RPBE. Of 5 differences over 0.3 eV between those cases, r²SCAN+rVV10 had the right sign in 3, and was off by 0.45 eV (55%) on average. One reference was measured in supercritical CO₂, and one is our slope through two measured rates. No barrier of a metal precursor, or on a nitride, was checked. As a rough test of energies, one molecule's ligand exchanges in r²SCAN+rVV10 released this share of a whole cycle's measured heat, which includes the film's condensation: 72% for Al₂O₃. These checks, and any counts of repeated searches, are from calculations in our DFT code, another code. On our DFT code's structures for 81 cases, VASP's barriers and energies differed from that code's by a mean 0.016 eV in r²SCAN+rVV10 (1.4% of their mean size), by 0.009 eV or less in HSE06-D3(BJ) and RPBE (under 1%), and by 0.031 eV in rev-vdW-DF2 (3%). In the 38 quickest of 64 cases that were repeated whole, r²SCAN+rVV10's values differed by a median 0.013 eV (1%). But three of those searches ended with another path or site, and had values up to fourfold, or 1.5 eV, apart. RPBE has no dispersion term, so can put a state that dispersion binds, as it does a large adsorbed molecule, far too high. The methods' agreement is therefore also counted without it. A value “on a cluster” is a hybrid's on the slab, corrected to the named method on a cluster that is cut from it, and so isn't independent of that hybrid's."], "members": [{"member": "Al (monomer)", "r²SCAN+rVV10": 0.67, "CCSD(T) on a cluster": 0.82, "HSE06-D3(BJ)": 0.68, "rev-vdW-DF2": 0.63, "RPBE": 0.4, "ωB97M-V on a cluster": 0.82}, {"member": "In", "r²SCAN+rVV10": 0.64, "CCSD(T) on a cluster": 0.8, "HSE06-D3(BJ)": 0.68, "rev-vdW-DF2": 0.58, "RPBE": 0.58, "ωB97M-V on a cluster": 0.79}], "agreement": {"margin": 0.03, "all methods but CCSD(T) on a cluster and RPBE and ωB97M-V on a cluster": {"on_each_member's_sign": {"agree": 2, "disagree": 0}, "on_each_pair's_order": {"agree": 0, "disagree": 0, "too_close_to_tell": 1}}, "all methods": {"on_each_member's_sign": {"agree": 2, "disagree": 0}, "on_each_pair's_order": {"agree": 0, "disagree": 1}}, "HSE06-D3(BJ) against r²SCAN+rVV10": {"on_each_member's_sign": {"agree": 2, "disagree": 0}, "on_each_pair's_order": {"agree": 0, "disagree": 0, "too_close_to_tell": 1}, "mean_difference": 0.025, "mean_absolute_difference_as_percent_of_the_mean_size": 3.8, "mean_absolute_difference_in_changes_between_members_as_percent_of_their_mean_size": 100.0}, "rev-vdW-DF2 against r²SCAN+rVV10": {"on_each_member's_sign": {"agree": 2, "disagree": 0}, "on_each_pair's_order": {"agree": 0, "disagree": 0, "too_close_to_tell": 1}, "mean_difference": -0.05, "mean_absolute_difference_as_percent_of_the_mean_size": 7.6, "mean_absolute_difference_in_changes_between_members_as_percent_of_their_mean_size": 66.7}, "CCSD(T) on a cluster against r²SCAN+rVV10": {"on_each_member's_sign": {"agree": 2, "disagree": 0}, "on_each_pair's_order": {"agree": 0, "disagree": 0, "too_close_to_tell": 1}, "mean_difference": 0.155, "mean_absolute_difference_as_percent_of_the_mean_size": 23.7, "mean_absolute_difference_in_changes_between_members_as_percent_of_their_mean_size": 33.3}, "RPBE against r²SCAN+rVV10": {"on_each_member's_sign": {"agree": 2, "disagree": 0}, "on_each_pair's_order": {"agree": 0, "disagree": 0, "too_close_to_tell": 1}, "mean_difference": -0.165, "mean_absolute_difference_as_percent_of_the_mean_size": 25.2, "mean_absolute_difference_in_changes_between_members_as_percent_of_their_mean_size": 700.0}, "ωB97M-V on a cluster against r²SCAN+rVV10": {"on_each_member's_sign": {"agree": 2, "disagree": 0}, "on_each_pair's_order": {"agree": 0, "disagree": 0, "too_close_to_tell": 1}, "mean_difference": 0.15, "mean_absolute_difference_as_percent_of_the_mean_size": 22.9, "mean_absolute_difference_in_changes_between_members_as_percent_of_their_mean_size": 0.0}}}, {"quantity": "the saddle's energy from the gas, in eV", "methods_and_checks": ["Plane-wave PAW DFT on slabs in VASP 6.6.1, with no zero-point terms. A learned potential proposed the structures, r²SCAN+rVV10 converged them, and any other method is a single point on those. This sort of step missed our check against measurements. Against 4 measured apparent activation energies, of silanes with silica's OH and of water with Al–CH₃, with zero-point terms added, r²SCAN+rVV10 was off by 0.27 eV on average (31% of their mean size), and too low in 2. On the same structures the error was 0.26 eV (30%) in HSE06-D3(BJ), 0.28 eV (33%) in rev-vdW-DF2, 0.48 eV (56%) in RPBE. Of 5 differences over 0.3 eV between those cases, r²SCAN+rVV10 had the right sign in 3, and was off by 0.45 eV (55%) on average. One reference was measured in supercritical CO₂, and one is our slope through two measured rates. No barrier of a metal precursor, or on a nitride, was checked. As a rough test of energies, one molecule's ligand exchanges in r²SCAN+rVV10 released this share of a whole cycle's measured heat, which includes the film's condensation: 72% for Al₂O₃. These checks, and any counts of repeated searches, are from calculations in our DFT code, another code. On our DFT code's structures for 81 cases, VASP's barriers and energies differed from that code's by a mean 0.016 eV in r²SCAN+rVV10 (1.4% of their mean size), by 0.009 eV or less in HSE06-D3(BJ) and RPBE (under 1%), and by 0.031 eV in rev-vdW-DF2 (3%). In the 38 quickest of 64 cases that were repeated whole, r²SCAN+rVV10's values differed by a median 0.013 eV (1%). But three of those searches ended with another path or site, and had values up to fourfold, or 1.5 eV, apart. RPBE has no dispersion term, so can put a state that dispersion binds, as it does a large adsorbed molecule, far too high. The methods' agreement is therefore also counted without it. A value “on a cluster” is a hybrid's on the slab, corrected to the named method on a cluster that is cut from it, and so isn't independent of that hybrid's."], "members": [{"member": "Al (monomer)", "r²SCAN+rVV10": -0.67, "CCSD(T) on a cluster": -0.5, "HSE06-D3(BJ)": -0.63, "rev-vdW-DF2": -0.58, "RPBE": 0.24, "ωB97M-V on a cluster": -0.51}, {"member": "In", "r²SCAN+rVV10": -0.29, "CCSD(T) on a cluster": -0.17, "HSE06-D3(BJ)": -0.24, "rev-vdW-DF2": -0.22, "RPBE": 0.58, "ωB97M-V on a cluster": -0.18}], "agreement": {"margin": 0.03, "all methods but CCSD(T) on a cluster and RPBE and ωB97M-V on a cluster": {"on_each_member's_sign": {"agree": 2, "disagree": 0}, "on_each_pair's_order": {"agree": 1, "disagree": 0}}, "all methods": {"on_each_member's_sign": {"agree": 0, "disagree": 2}, "on_each_pair's_order": {"agree": 1, "disagree": 0}}, "HSE06-D3(BJ) against r²SCAN+rVV10": {"on_each_member's_sign": {"agree": 2, "disagree": 0}, "on_each_pair's_order": {"agree": 1, "disagree": 0}, "mean_difference": 0.045, "mean_absolute_difference_as_percent_of_the_mean_size": 9.4, "mean_absolute_difference_in_changes_between_members_as_percent_of_their_mean_size": 2.6}, "rev-vdW-DF2 against r²SCAN+rVV10": {"on_each_member's_sign": {"agree": 2, "disagree": 0}, "on_each_pair's_order": {"agree": 1, "disagree": 0}, "mean_difference": 0.08, "mean_absolute_difference_as_percent_of_the_mean_size": 16.7, "mean_absolute_difference_in_changes_between_members_as_percent_of_their_mean_size": 5.3}, "CCSD(T) on a cluster against r²SCAN+rVV10": {"on_each_member's_sign": {"agree": 2, "disagree": 0}, "on_each_pair's_order": {"agree": 1, "disagree": 0}, "mean_difference": 0.145, "mean_absolute_difference_as_percent_of_the_mean_size": 30.2, "mean_absolute_difference_in_changes_between_members_as_percent_of_their_mean_size": 13.2}, "RPBE against r²SCAN+rVV10": {"on_each_member's_sign": {"agree": 0, "disagree": 2}, "on_each_pair's_order": {"agree": 1, "disagree": 0}, "mean_difference": 0.89, "mean_absolute_difference_as_percent_of_the_mean_size": 185.4, "mean_absolute_difference_in_changes_between_members_as_percent_of_their_mean_size": 10.5}, "ωB97M-V on a cluster against r²SCAN+rVV10": {"on_each_member's_sign": {"agree": 2, "disagree": 0}, "on_each_pair's_order": {"agree": 1, "disagree": 0}, "mean_difference": 0.135, "mean_absolute_difference_as_percent_of_the_mean_size": 28.1, "mean_absolute_difference_in_changes_between_members_as_percent_of_their_mean_size": 13.2}}}, {"quantity": "the adsorption energy, in eV", "methods_and_checks": ["Plane-wave PAW DFT on slabs in VASP 6.6.1, with no zero-point terms. A learned potential proposed the structures, r²SCAN+rVV10 converged them, and any other method is a single point on those. This sort of step missed our check against measurements. Against 4 measured apparent activation energies, of silanes with silica's OH and of water with Al–CH₃, with zero-point terms added, r²SCAN+rVV10 was off by 0.27 eV on average (31% of their mean size), and too low in 2. On the same structures the error was 0.26 eV (30%) in HSE06-D3(BJ), 0.28 eV (33%) in rev-vdW-DF2, 0.48 eV (56%) in RPBE. Of 5 differences over 0.3 eV between those cases, r²SCAN+rVV10 had the right sign in 3, and was off by 0.45 eV (55%) on average. One reference was measured in supercritical CO₂, and one is our slope through two measured rates. No barrier of a metal precursor, or on a nitride, was checked. As a rough test of energies, one molecule's ligand exchanges in r²SCAN+rVV10 released this share of a whole cycle's measured heat, which includes the film's condensation: 72% for Al₂O₃. These checks, and any counts of repeated searches, are from calculations in our DFT code, another code. On our DFT code's structures for 81 cases, VASP's barriers and energies differed from that code's by a mean 0.016 eV in r²SCAN+rVV10 (1.4% of their mean size), by 0.009 eV or less in HSE06-D3(BJ) and RPBE (under 1%), and by 0.031 eV in rev-vdW-DF2 (3%). In the 38 quickest of 64 cases that were repeated whole, r²SCAN+rVV10's values differed by a median 0.013 eV (1%). But three of those searches ended with another path or site, and had values up to fourfold, or 1.5 eV, apart. RPBE has no dispersion term, so can put a state that dispersion binds, as it does a large adsorbed molecule, far too high. The methods' agreement is therefore also counted without it. A value “on a cluster” is a hybrid's on the slab, corrected to the named method on a cluster that is cut from it, and so isn't independent of that hybrid's."], "members": [{"member": "Al (monomer)", "r²SCAN+rVV10": -1.33, "CCSD(T) on a cluster": -1.33, "HSE06-D3(BJ)": -1.31, "rev-vdW-DF2": -1.21, "RPBE": -0.16, "ωB97M-V on a cluster": -1.33}, {"member": "In", "r²SCAN+rVV10": -0.93, "CCSD(T) on a cluster": -0.97, "HSE06-D3(BJ)": -0.92, "rev-vdW-DF2": -0.8, "RPBE": 0.19, "ωB97M-V on a cluster": -0.96}], "agreement": {"margin": 0.03, "all methods but CCSD(T) on a cluster and RPBE and ωB97M-V on a cluster": {"on_each_member's_sign": {"agree": 2, "disagree": 0}, "on_each_pair's_order": {"agree": 1, "disagree": 0}}, "all methods": {"on_each_member's_sign": {"agree": 1, "disagree": 1}, "on_each_pair's_order": {"agree": 1, "disagree": 0}}, "HSE06-D3(BJ) against r²SCAN+rVV10": {"on_each_member's_sign": {"agree": 2, "disagree": 0}, "on_each_pair's_order": {"agree": 1, "disagree": 0}, "mean_difference": 0.015, "mean_absolute_difference_as_percent_of_the_mean_size": 1.3, "mean_absolute_difference_in_changes_between_members_as_percent_of_their_mean_size": 2.5}, "rev-vdW-DF2 against r²SCAN+rVV10": {"on_each_member's_sign": {"agree": 2, "disagree": 0}, "on_each_pair's_order": {"agree": 1, "disagree": 0}, "mean_difference": 0.125, "mean_absolute_difference_as_percent_of_the_mean_size": 11.1, "mean_absolute_difference_in_changes_between_members_as_percent_of_their_mean_size": 2.5}, "CCSD(T) on a cluster against r²SCAN+rVV10": {"on_each_member's_sign": {"agree": 2, "disagree": 0}, "on_each_pair's_order": {"agree": 1, "disagree": 0}, "mean_difference": -0.02, "mean_absolute_difference_as_percent_of_the_mean_size": 1.8, "mean_absolute_difference_in_changes_between_members_as_percent_of_their_mean_size": 10.0}, "RPBE against r²SCAN+rVV10": {"on_each_member's_sign": {"agree": 1, "disagree": 1}, "on_each_pair's_order": {"agree": 1, "disagree": 0}, "mean_difference": 1.15, "mean_absolute_difference_as_percent_of_the_mean_size": 101.3, "mean_absolute_difference_in_changes_between_members_as_percent_of_their_mean_size": 12.5}, "ωB97M-V on a cluster against r²SCAN+rVV10": {"on_each_member's_sign": {"agree": 2, "disagree": 0}, "on_each_pair's_order": {"agree": 1, "disagree": 0}, "mean_difference": -0.015, "mean_absolute_difference_as_percent_of_the_mean_size": 1.3, "mean_absolute_difference_in_changes_between_members_as_percent_of_their_mean_size": 7.5}}}, {"quantity": "the reaction energy, in eV", "methods_and_checks": ["Plane-wave PAW DFT on slabs in VASP 6.6.1, with no zero-point terms. A learned potential proposed the structures, r²SCAN+rVV10 converged them, and any other method is a single point on those. This sort of step missed our check against measurements. Against 4 measured apparent activation energies, of silanes with silica's OH and of water with Al–CH₃, with zero-point terms added, r²SCAN+rVV10 was off by 0.27 eV on average (31% of their mean size), and too low in 2. On the same structures the error was 0.26 eV (30%) in HSE06-D3(BJ), 0.28 eV (33%) in rev-vdW-DF2, 0.48 eV (56%) in RPBE. Of 5 differences over 0.3 eV between those cases, r²SCAN+rVV10 had the right sign in 3, and was off by 0.45 eV (55%) on average. One reference was measured in supercritical CO₂, and one is our slope through two measured rates. No barrier of a metal precursor, or on a nitride, was checked. As a rough test of energies, one molecule's ligand exchanges in r²SCAN+rVV10 released this share of a whole cycle's measured heat, which includes the film's condensation: 72% for Al₂O₃. These checks, and any counts of repeated searches, are from calculations in our DFT code, another code. On our DFT code's structures for 81 cases, VASP's barriers and energies differed from that code's by a mean 0.016 eV in r²SCAN+rVV10 (1.4% of their mean size), by 0.009 eV or less in HSE06-D3(BJ) and RPBE (under 1%), and by 0.031 eV in rev-vdW-DF2 (3%). In the 38 quickest of 64 cases that were repeated whole, r²SCAN+rVV10's values differed by a median 0.013 eV (1%). But three of those searches ended with another path or site, and had values up to fourfold, or 1.5 eV, apart. RPBE has no dispersion term, so can put a state that dispersion binds, as it does a large adsorbed molecule, far too high. The methods' agreement is therefore also counted without it. A value “on a cluster” is a hybrid's on the slab, corrected to the named method on a cluster that is cut from it, and so isn't independent of that hybrid's."], "members": [{"member": "Al (monomer)", "r²SCAN+rVV10": -2.58, "HSE06-D3(BJ)": -2.51, "rev-vdW-DF2": -2.45, "RPBE": -1.9}, {"member": "In", "r²SCAN+rVV10": -1.8, "CCSD(T) on a cluster": -1.85, "HSE06-D3(BJ)": -1.74, "rev-vdW-DF2": -1.71, "RPBE": -1.15, "ωB97M-V on a cluster": -1.81}], "agreement": {"margin": 0.03, "all methods but RPBE and CCSD(T) on a cluster and ωB97M-V on a cluster": {"on_each_member's_sign": {"agree": 2, "disagree": 0}, "on_each_pair's_order": {"agree": 1, "disagree": 0}}, "all methods": {"on_each_member's_sign": {"agree": 2, "disagree": 0}, "on_each_pair's_order": {"agree": 1, "disagree": 0}}, "HSE06-D3(BJ) against r²SCAN+rVV10": {"on_each_member's_sign": {"agree": 2, "disagree": 0}, "on_each_pair's_order": {"agree": 1, "disagree": 0}, "mean_difference": 0.065, "mean_absolute_difference_as_percent_of_the_mean_size": 3.0, "mean_absolute_difference_in_changes_between_members_as_percent_of_their_mean_size": 1.3}, "rev-vdW-DF2 against r²SCAN+rVV10": {"on_each_member's_sign": {"agree": 2, "disagree": 0}, "on_each_pair's_order": {"agree": 1, "disagree": 0}, "mean_difference": 0.11, "mean_absolute_difference_as_percent_of_the_mean_size": 5.0, "mean_absolute_difference_in_changes_between_members_as_percent_of_their_mean_size": 5.1}, "RPBE against r²SCAN+rVV10": {"on_each_member's_sign": {"agree": 2, "disagree": 0}, "on_each_pair's_order": {"agree": 1, "disagree": 0}, "mean_difference": 0.665, "mean_absolute_difference_as_percent_of_the_mean_size": 30.4, "mean_absolute_difference_in_changes_between_members_as_percent_of_their_mean_size": 3.8}}}]}